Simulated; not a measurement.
{"material": "BiScO₃/SrTiO₃ on NdScO₃(001)", "family": "junctions of perovskite oxides", "design": {"substrate": "NdScO3", "face": "001", "first": "BiScO3", "second": "SrTiO3"}, "junction": "BiScO₃/SrTiO₃ on NdScO₃(001)", "structure": "perovskite", "substrate": "NdScO₃", "face": "(001)", "method": {"program": "dft", "version": "0.2.0 for most permittivities and relaxations of superlattices", "settings": "PAW at 520 eV. Each layer is relaxed in r²SCAN as a strained bulk crystal. Its band edges are those of a dielectric-dependent hybrid, which is PBE0 with its share of exact exchange set once to the inverse of the layer's electronic permittivity in r²SCAN. r²SCAN adds the shifts from a finer k-mesh and from spin–orbit coupling. The potentials at the atoms of an r²SCAN superlattice line up the two layers, whose middles are held while the interfaces relax, and the barriers are the mean of its two interfaces'."}, "check_against_measurements": {"summary": "The barrier for holes was compared with five measured junctions (Schafranek et al., 2011; Treske et al., 2015; Baniecki et al., 2017; Kim et al., 2019; Hoffmann et al., 2026), which are too few for a verdict. Two of the five are photoemission values that their authors think 0.3 and 0.4 eV too small, and two more junctions were left out since laboratories disagree. Its mean error was 0.58 eV in a value, more than the measured values' mean size of 0.34 eV, and 0.43 eV in a change between two junctions, which beats predicting no change (0.73 eV) only through one of the five. Two barriers calculated as 1.1 eV were measured as 0.16 and 0.30 eV, and one calculated as −0.54 eV as 0.15 eV. HSE06, which hadn't been chosen beforehand, did better on the same five, with 0.37 eV in a value and 0.16 eV in a change. The barrier for electrons did worse than predicting no change, with a mean error of 1.2 eV on six junctions, whose values were derived from valence offsets and gaps, or from tunnelling fits that their authors call underestimates (Kim et al., 2017 and 2019; Cho et al., 2021). Alloys and the gaps are unchecked.", "properties": {"barrier for holes": {"bar": "missed, with too few cases, an error in a change of 0.43 eV, against a bar of 0.35 and 0.73 for predicting no change, and an error in a value of 0.58 eV, against a bar of 0.17", "least_change_taken_as_resolved": "0.75 eV"}}, "failed": {"barrier for electrons": "an error in a change of 0.83 eV, against a bar of 0.13 and 0.27 for predicting no change"}}, "warnings": "An alloy is one small ordered cell, the interfaces are undoped, and the atoms don't vibrate. Whether a layer could be grown, or would relax its strain, separate or take another structure, is untested. Each bulk layer keeps a centre of inversion, so a ferroelectric is calculated unpolarised. The superlattice's free planes can polarise. In five junctions with a titanate, barring their moves in the plane changed the r²SCAN line-up by up to 0.05 eV. Relaxed in the DFT code's r²SCAN, eleven alloys' lattice constants lay from 0.1% below to 0.8% above the interpolated ones, so an alloy's strains can be out by that much. Two B cations in equal amounts are in rock-salt order, whose gap may be far from a random alloy's. The layers share an AO plane at one interface and a BO₂ plane at the other, and the barriers are the mean of the two. Those planes leave no charge even where the cations' valences differ, so any electron gas is left out.", "definitions": "The barrier for electrons is the second layer's conduction edge less the first's, and that for holes is the first's valence edge less the second's. Of the four methods, the last is the result, and the only one that the check against measurements speaks of. The substrate only sets the lattice in the plane. Strain is positive under tension, against a lattice that in an alloy is interpolated linearly between calculated ones.", "barriers_from_the_first_layer_into_the_second_eV": {"r²SCAN": {"electrons": -1.353, "holes": 0.295}, "HSE06": {"electrons": -1.154, "holes": 0.546}, "dielectric-dependent hybrid": {"electrons": -1.154, "holes": 0.503}, "that hybrid with spin–orbit coupling": {"electrons": -0.634, "holes": 0.472}}, "calculated_alignment": "staggered (type II)", "layers": [{"material": "BiScO₃", "is_an_ordered_model_of_an_alloy": false, "strains_along_the_cell_vectors_in_the_plane_percent": [-0.25, -0.25], "principal_strains_in_the_plane_percent": [-0.25, -0.25], "strain_along_the_growth_percent": 0.04, "mean_bonds_A": {"Sc–O": 2.118}, "mean_B_O_B_angles_degrees": {"in the plane": 143.6, "across the plane": 143.1}, "electronic_permittivity_r2scan": 6.05, "share_of_exact_exchange": 0.165, "orbitals_of_the_edges_r2scan": {"valence": {"O 2p": 0.788, "Sc 4s": 0.006, "Sc 3d": 0.021, "Bi 6s": 0.157, "Bi 6p": 0.023}, "conduction": {"O 2s": 0.134, "O 2p": 0.117, "Sc 3s": 0.006, "Sc 4s": 0.014, "Sc 3d": 0.207, "Bi 6p": 0.522}}, "gap_eV": {"r²SCAN": 3.251, "HSE06": 3.885, "dielectric-dependent hybrid": 3.987, "that hybrid with spin–orbit coupling": 3.494}, "structure_before_relaxing_A": {"symbols": ["O", "O", "O", "O", "O", "O", "O", "O", "O", "O", "O", "O", "Sc", "Sc", "Sc", "Sc", "Bi", "Bi", "Bi", "Bi"], "cell": [[5.683, 0.0, 0.0], [0.0, 5.683, 0.0], [0.0, 0.0, 8.068903]], "positions": [[1.278675, 1.562825, -0.201717], [4.120175, 1.278675, 0.201717], [1.562825, 4.404325, -0.201717], [4.404325, 4.120175, 0.201717], [0.284158, 0.0, 2.017226], [2.557342, 2.8415, 2.017226], [1.278675, 1.562825, 4.236169], [4.120175, 1.278675, 3.832735], [1.562825, 4.404325, 4.236169], [4.404325, 4.120175, 3.832735], [-0.284158, 0.0, 6.051677], [3.125658, 2.8415, 6.051677], [0.0, 0.0, 0.0], [2.8415, 2.8415, 0.0], [0.0, 0.0, 4.034452], [2.8415, 2.8415, 4.034452], [2.8415, 0.0, 2.017226], [0.0, 2.8415, 2.017226], [2.8415, 0.0, 6.051677], [0.0, 2.8415, 6.051677]]}, "structure_after_relaxing_A": {"symbols": ["O", "O", "O", "O", "O", "O", "O", "O", "O", "O", "O", "O", "Sc", "Sc", "Sc", "Sc", "Bi", "Bi", "Bi", "Bi"], "cell": [[5.683, 0.0, 0.0], [0.0, 5.683, 0.0], [0.0, 0.0, 8.060085]], "positions": [[1.067645, 1.752166, 7.610305], [3.909145, 1.089334, 0.44978], [1.773855, 4.593666, 7.610305], [4.615355, 3.930834, 0.44978], [0.650126, 0.174707, 2.015021], [2.191374, 3.016207, 2.015021], [1.067645, 1.752166, 4.479822], [3.909145, 1.089334, 3.580263], [1.773855, 4.593666, 4.479822], [4.615355, 3.930834, 3.580263], [5.032874, -0.174707, 6.045063], [3.491626, 2.666793, 6.045063], [-0.0, 0.0, 0.0], [2.8415, 2.8415, 0.0], [0.0, 0.0, 4.030042], [2.8415, 2.8415, 4.030042], [2.886755, -0.201279, 2.015021], [-0.045255, 2.640221, 2.015021], [2.796245, 0.201279, 6.045063], [0.045255, 3.042779, 6.045063]]}}, {"material": "SrTiO₃", "is_an_ordered_model_of_an_alloy": false, "strains_along_the_cell_vectors_in_the_plane_percent": [2.88, 2.88], "principal_strains_in_the_plane_percent": [2.88, 2.88], "strain_along_the_growth_percent": -1.72, "mean_bonds_A": {"Ti–O": 1.983}, "mean_B_O_B_angles_degrees": {"in the plane": 174.2, "across the plane": 170.9}, "electronic_permittivity_r2scan": 5.71, "share_of_exact_exchange": 0.175, "orbitals_of_the_edges_r2scan": {"valence": {"O 2p": 0.998}, "conduction": {"O 2p": 0.009, "Ti 3d": 0.991}}, "gap_eV": {"r²SCAN": 2.193, "HSE06": 3.277, "dielectric-dependent hybrid": 3.336, "that hybrid with spin–orbit coupling": 3.332}, "structure_before_relaxing_A": {"symbols": ["O", "O", "O", "O", "O", "O", "O", "O", "O", "O", "O", "O", "Ti", "Ti", "Ti", "Ti", "Sr", "Sr", "Sr", "Sr"], "cell": [[5.683, 0.0, 0.0], [0.0, 5.683, 0.0], [0.0, 0.0, 7.680117]], "positions": [[1.278675, 1.562825, -0.192006], [4.120175, 1.278675, 0.192006], [1.562825, 4.404325, -0.192006], [4.404325, 4.120175, 0.192006], [0.284146, 0.0, 1.920029], [2.557354, 2.8415, 1.920029], [1.278675, 1.562825, 4.032064], [4.120175, 1.278675, 3.648053], [1.562825, 4.404325, 4.032064], [4.404325, 4.120175, 3.648053], [-0.284146, 0.0, 5.760088], [3.125646, 2.8415, 5.760088], [0.0, 0.0, 0.0], [2.8415, 2.8415, 0.0], [0.0, 0.0, 3.840059], [2.8415, 2.8415, 3.840059], [2.8415, 0.0, 1.920029], [0.0, 2.8415, 1.920029], [2.8415, 0.0, 5.760088], [0.0, 2.8415, 5.760088]]}, "structure_after_relaxing_A": {"symbols": ["O", "O", "O", "O", "O", "O", "O", "O", "O", "O", "O", "O", "Ti", "Ti", "Ti", "Ti", "Sr", "Sr", "Sr", "Sr"], "cell": [[5.683, 0.0, 0.0], [0.0, 5.683, 0.0], [0.0, 0.0, 7.677525]], "positions": [[1.420676, 1.420821, 7.575901], [4.262176, 1.420679, 0.101623], [1.420824, 4.262321, 7.575901], [4.262324, 4.262179, 0.101623], [0.152144, 1.4e-05, 1.919381], [2.689356, 2.841514, 1.919381], [1.420676, 1.420821, 3.940386], [4.262176, 1.420679, 3.737139], [1.420824, 4.262321, 3.940386], [4.262324, 4.262179, 3.737139], [5.530856, -1.4e-05, 5.758144], [2.993644, 2.841486, 5.758144], [0.0, 0.0, -0.0], [2.8415, 2.8415, -0.0], [0.0, 0.0, 3.838762], [2.8415, 2.8415, 3.838762], [2.835593, -1.3e-05, 1.919381], [0.005907, 2.841487, 1.919381], [2.847407, 1.3e-05, 5.758144], [-0.005907, 2.841513, 5.758144]]}}], "superlattice": {"thicknesses_A": {"BiScO₃": 22.2, "SrTiO₃": 25.0}, "atoms_held": [1, 3, 6, 8, 11, 14, 17, 20, 23, 26, 29, 31, 34, 36, 39, 42, 45, 48, 51, 53, 56, 59, 63, 66, 70, 73, 76, 79, 82, 85, 89, 92, 95, 98, 102, 105, 108, 111, 115, 118], "structure_before_relaxing_A": {"symbols": ["O", "O", "O", "O", "O", "O", "O", "O", "O", "O", "O", "O", "O", "O", "O", "O", "O", "O", "O", "O", "O", "O", "O", "O", "O", "O", "O", "O", "O", "O", "O", "O", "O", "Sc", "Sc", "Sc", "Sc", "Sc", "Sc", "Sc", "Sc", "Sc", "Sc", "Sc", "Bi", "Bi", "Bi", "Bi", "Bi", "Bi", "Bi", "Bi", "Bi", "Bi", "Bi", "O", "O", "O", "O", "O", "O", "O", "O", "O", "O", "O", "O", "O", "O", "O", "O", "O", "O", "O", "O", "O", "O", "O", "O", "O", "O", "O", "O", "O", "O", "O", "O", "O", "O", "O", "O", "O", "O", "O", "Ti", "Ti", "Ti", "Ti", "Ti", "Ti", "Ti", "Ti", "Ti", "Ti", "Ti", "Ti", "Ti", "Sr", "Sr", "Sr", "Sr", "Sr", "Sr", "Sr", "Sr", "Sr", "Sr", "Sr", "Sr", "Sr"], "cell": [[5.683, 0.0, 0.0], [0.0, 5.683, 0.0], [0.0, 0.0, 47.11719]], "positions": [[1.067645, 1.752166, 46.66741], [1.067645, 1.752166, 7.610305], [1.067645, 1.752166, 15.67039], [3.909145, 1.089334, 8.509865], [3.909145, 1.089334, 16.56995], [1.773855, 4.593666, 46.66741], [1.773855, 4.593666, 7.610305], [1.773855, 4.593666, 15.67039], [4.615355, 3.930834, 8.509865], [4.615355, 3.930834, 16.56995], [0.650126, 0.174707, 2.015021], [0.650126, 0.174707, 10.075106], [0.650126, 0.174707, 18.135191], [2.191374, 3.016207, 2.015021], [2.191374, 3.016207, 10.075106], [2.191374, 3.016207, 18.135191], [1.067645, 1.752166, 4.479822], [1.067645, 1.752166, 12.539907], [1.067645, 1.752166, 20.599992], [3.909145, 1.089334, 3.580263], [3.909145, 1.089334, 11.640348], [3.909145, 1.089334, 19.700433], [1.773855, 4.593666, 4.479822], [1.773855, 4.593666, 12.539907], [1.773855, 4.593666, 20.599992], [4.615355, 3.930834, 3.580263], [4.615355, 3.930834, 11.640348], [4.615355, 3.930834, 19.700433], [5.032874, 5.508293, 6.045063], [5.032874, 5.508293, 14.105148], [3.491626, 2.666793, 6.045063], [3.491626, 2.666793, 14.105148], [3.491626, 2.666793, 22.165233], [0.0, 0.0, 0.0], [0.0, 0.0, 8.060085], [0.0, 0.0, 16.12017], [2.8415, 2.8415, 8.060085], [2.8415, 2.8415, 16.12017], [0.0, 0.0, 4.030042], [0.0, 0.0, 12.090127], [0.0, 0.0, 20.150212], [2.8415, 2.8415, 4.030042], [2.8415, 2.8415, 12.090127], [2.8415, 2.8415, 20.150212], [2.886755, 5.481721, 2.015021], [2.886755, 5.481721, 10.075106], [2.886755, 5.481721, 18.135191], [5.637745, 2.640221, 2.015021], [5.637745, 2.640221, 10.075106], [5.637745, 2.640221, 18.135191], [2.796245, 0.201279, 6.045063], [2.796245, 0.201279, 14.105148], [0.045255, 3.042779, 6.045063], [0.045255, 3.042779, 14.105148], [0.045255, 3.042779, 22.165233], [1.420676, 1.420821, 23.982991], [1.420676, 1.420821, 31.660516], [1.420676, 1.420821, 39.338041], [4.262176, 1.420679, 24.186238], [4.262176, 1.420679, 31.863763], [4.262176, 1.420679, 39.541288], [4.262176, 1.420679, 0.101623], [1.420824, 4.262321, 23.982991], [1.420824, 4.262321, 31.660516], [1.420824, 4.262321, 39.338041], [4.262324, 4.262179, 24.186238], [4.262324, 4.262179, 31.863763], [4.262324, 4.262179, 39.541288], [4.262324, 4.262179, 0.101623], [0.152144, 1.4e-05, 26.003996], [0.152144, 1.4e-05, 33.681521], [0.152144, 1.4e-05, 41.359046], [2.689356, 2.841514, 26.003996], [2.689356, 2.841514, 33.681521], [2.689356, 2.841514, 41.359046], [1.420676, 1.420821, 28.025001], [1.420676, 1.420821, 35.702526], [1.420676, 1.420821, 43.380051], [4.262176, 1.420679, 27.821754], [4.262176, 1.420679, 35.499279], [4.262176, 1.420679, 43.176804], [1.420824, 4.262321, 28.025001], [1.420824, 4.262321, 35.702526], [1.420824, 4.262321, 43.380051], [4.262324, 4.262179, 27.821754], [4.262324, 4.262179, 35.499279], [4.262324, 4.262179, 43.176804], [5.530856, 5.682986, 22.165234], [5.530856, 5.682986, 29.842759], [5.530856, 5.682986, 37.520284], [5.530856, 5.682986, 45.197809], [2.993644, 2.841486, 29.842759], [2.993644, 2.841486, 37.520284], [2.993644, 2.841486, 45.197809], [0.0, 0.0, 24.084615], [0.0, 0.0, 31.76214], [0.0, 0.0, 39.439665], [2.8415, 2.8415, 24.084615], [2.8415, 2.8415, 31.76214], [2.8415, 2.8415, 39.439665], [2.8415, 2.8415, 0.0], [0.0, 0.0, 27.923377], [0.0, 0.0, 35.600902], [0.0, 0.0, 43.278427], [2.8415, 2.8415, 27.923377], [2.8415, 2.8415, 35.600902], [2.8415, 2.8415, 43.278427], [2.835593, 5.682987, 26.003996], [2.835593, 5.682987, 33.681521], [2.835593, 5.682987, 41.359046], [0.005907, 2.841487, 26.003996], [0.005907, 2.841487, 33.681521], [0.005907, 2.841487, 41.359046], [2.847407, 1.3e-05, 22.165234], [2.847407, 1.3e-05, 29.842759], [2.847407, 1.3e-05, 37.520284], [2.847407, 1.3e-05, 45.197809], [5.677093, 2.841513, 29.842759], [5.677093, 2.841513, 37.520284], [5.677093, 2.841513, 45.197809]]}, "structure_after_relaxing_A": {"symbols": ["O", "O", "O", "O", "O", "O", "O", "O", "O", "O", "O", "O", "O", "O", "O", "O", "O", "O", "O", "O", "O", "O", "O", "O", "O", "O", "O", "O", "O", "O", "O", "O", "O", "Sc", "Sc", "Sc", "Sc", "Sc", "Sc", "Sc", "Sc", "Sc", "Sc", "Sc", "Bi", "Bi", "Bi", "Bi", "Bi", "Bi", "Bi", "Bi", "Bi", "Bi", "Bi", "O", "O", "O", "O", "O", "O", "O", "O", "O", "O", "O", "O", "O", "O", "O", "O", "O", "O", "O", "O", "O", "O", "O", "O", "O", "O", "O", "O", "O", "O", "O", "O", "O", "O", "O", "O", "O", "O", "O", "Ti", "Ti", "Ti", "Ti", "Ti", "Ti", "Ti", "Ti", "Ti", "Ti", "Ti", "Ti", "Ti", "Sr", "Sr", "Sr", "Sr", "Sr", "Sr", "Sr", "Sr", "Sr", "Sr", "Sr", "Sr", "Sr"], "cell": [[5.683, 0.0, 0.0], [0.0, 5.683, 0.0], [0.0, 0.0, 47.11719]], "positions": [[1.330163, 1.668403, 46.884902], [1.067645, 1.752166, 7.610305], [1.061568, 1.758957, 15.673469], [3.909145, 1.089334, 8.509865], [3.889537, 1.080155, 16.567655], [1.804212, 4.509523, 47.010412], [1.773855, 4.593666, 7.610305], [1.772835, 4.599311, 15.675444], [4.615355, 3.930834, 8.509865], [4.599172, 3.950485, 16.60691], [0.614337, 0.12501, 2.057967], [0.650126, 0.174707, 10.075106], [0.649399, 0.1868, 18.124613], [2.417853, 3.051637, 1.994268], [2.191374, 3.016207, 10.075106], [2.203626, 3.018578, 18.127014], [1.151212, 1.721916, 4.529766], [1.067645, 1.752166, 12.539907], [1.068538, 1.736916, 20.478426], [4.113228, 1.249663, 3.483767], [3.909145, 1.089334, 11.640348], [3.881367, 1.048687, 19.74321], [1.832768, 4.610278, 4.430623], [1.773855, 4.593666, 12.539907], [1.564365, 4.421707, 20.658887], [4.619999, 3.955915, 3.617019], [4.615355, 3.930834, 11.640348], [4.605114, 3.905758, 19.833389], [5.038962, 5.510343, 6.051364], [5.032874, 5.508293, 14.105148], [3.51011, 2.659348, 6.062516], [3.491626, 2.666793, 14.105148], [3.190839, 2.725244, 22.214019], [0.041961, -0.046555, 0.07003], [0.0, 0.0, 8.060085], [-0.001586, 0.000762, 16.118597], [2.8415, 2.8415, 8.060085], [2.849705, 2.851065, 16.122202], [0.003845, 0.008719, 4.035905], [0.0, 0.0, 12.090127], [0.007792, 0.043243, 20.147758], [2.863103, 2.820286, 4.047582], [2.8415, 2.8415, 12.090127], [2.826413, 2.80952, 20.165864], [2.758304, 5.297777, 1.902549], [2.886755, 5.481721, 10.075106], [2.902858, 5.496274, 18.108574], [5.410156, 2.595052, 2.035189], [5.637745, 2.640221, 10.075106], [5.687234, 2.643778, 18.203223], [2.782315, 0.186307, 6.053731], [2.796245, 0.201279, 14.105148], [0.046148, 3.028776, 6.030259], [0.045255, 3.042779, 14.105148], [0.177351, 3.255409, 22.028552], [1.37944, 1.349584, 23.951565], [1.420676, 1.420821, 31.660516], [1.40321, 1.502868, 39.315564], [4.270149, 1.406569, 24.336254], [4.262176, 1.420679, 31.863763], [4.192751, 1.41851, 39.553488], [4.06922, 1.321205, 0.35064], [1.40243, 4.1721, 23.832441], [1.420824, 4.262321, 31.660516], [1.442406, 4.342347, 39.331025], [4.161376, 4.279625, 24.327697], [4.262324, 4.262179, 31.863763], [4.330953, 4.25931, 39.564196], [4.501725, 3.998008, 0.404318], [0.230652, -0.103311, 26.002869], [0.152144, 1.4e-05, 33.681521], [0.196312, 0.097775, 41.351391], [2.59347, 2.786684, 26.015996], [2.689356, 2.841514, 33.681521], [2.6481, 2.899108, 41.361567], [1.417787, 1.352111, 28.059631], [1.420676, 1.420821, 35.702526], [1.450202, 1.483052, 43.432776], [4.320625, 1.40723, 27.784631], [4.262176, 1.420679, 35.499279], [4.229873, 1.462932, 43.143188], [1.416148, 4.201741, 28.074037], [1.420824, 4.262321, 35.702526], [1.411135, 4.310383, 43.399941], [4.202921, 4.251746, 27.803931], [4.262324, 4.262179, 35.499279], [4.296229, 4.290575, 43.098925], [5.300697, 5.511258, 22.213431], [5.506018, 5.6496, 29.844709], [5.530856, 5.682986, 37.520284], [5.433313, 5.677374, 45.158732], [3.013001, 2.794197, 29.847364], [2.993644, 2.841486, 37.520284], [3.114943, 2.904726, 45.221965], [-0.03706, 0.193571, 24.111691], [0.0, 0.0, 31.76214], [0.008722, -0.140135, 39.44753], [2.914496, 2.978143, 24.076927], [2.8415, 2.8415, 31.76214], [2.831723, 2.69933, 39.437724], [2.760787, 2.76336, 0.006582], [0.005022, 0.149348, 27.925326], [0.0, 0.0, 35.600902], [-0.008836, -0.147173, 43.282484], [2.825664, 2.997803, 27.914155], [2.8415, 2.8415, 35.600902], [2.843618, 2.711958, 43.267703], [2.815167, 5.812594, 26.056946], [2.835593, 5.682987, 33.681521], [2.829841, 5.562436, 41.337097], [0.020804, 2.979961, 26.008157], [0.005907, 2.841487, 33.681521], [0.007745, 2.715791, 41.343186], [2.8299, 0.160808, 22.245129], [2.852163, 0.05859, 29.869885], [2.847407, 1.3e-05, 37.520284], [2.863394, -0.019759, 45.115587], [5.665014, 2.89745, 29.863784], [5.677093, 2.841513, 37.520284], [5.641116, 2.80647, 45.141246]]}}, "run_times": ["r²SCAN relaxation of a strained layer in the DFT code, 4 runs (20 atoms): 33 to 57 s each on 16 vCPUs (AMD EPYC, Intel Xeon).", "r²SCAN bands and permittivity of a strained layer in the DFT code, 2 runs (20 atoms): 118 to 148 s each on 16 vCPUs (AMD EPYC, Intel Xeon).", "r²SCAN, HSE06, dielectric-dependent hybrid and spin–orbit levels of a strained layer in the DFT code, 2 runs (20 atoms): 79 to 118 s each on 16 vCPUs (AMD EPYC).", "r²SCAN relaxation of the superlattice (120 atoms): 514 s on 16 vCPUs (Intel Xeon)."]}